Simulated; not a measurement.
{"series": "Core levels of the products of the adsorption of the halogens on bare Ru(0001)", "what_changes": "the halogen", "about": "These values are gathered from the members' own records, and the series may have further members that aren't given here. A pair of members is compared in the methods that have both. The methods disagree on it if two put it in opposite orders, each by more than any stated margin, and it's otherwise too close to tell if one is within that margin. Signs are counted likewise. A percentage is null where the mean size is within the margin. Agreement between methods doesn't show that they're right.", "quantities": [{"quantity": "shift of the named atom's line from the free molecule's, in eV", "methods_and_checks": ["Plane-wave PAW DFT in VASP 6.6.1, as the difference of total energies with and without a core hole, corrected on a surface for the hole's periodic images. Each functional takes the same structure, which r²SCAN+rVV10 in our DFT code relaxed, mostly from a learned potential's proposal. Each element's binding energies are tied to one measured line, so the functionals' agreement on their size shows little, and it's their changes between members that test them. The runs have a frozen core, and on our test molecules r²SCAN's 2p shifts of Al, Si, P and S were on average 6 to 7% larger than all-electron PySCF's, by up to 0.6 eV, and some metals' were off by as large a share or more. A small shift whose initial- and final-state parts nearly cancel can be off by a larger one. A member with unlike atoms of an element gives the sort that its note names. Unless the quantity names an element, that atom can be of another element from one member to the next, as the one that binds comes first. Outside metals each face has its own zero, its vacuum level, so a change of binding energy between faces includes that of their potentials, and spectra wouldn't show it as it stands. Members can differ in their site and coverage, and their own records have the known errors."], "members": [{"member": "F2", "note": "1s of F, bonded to 3 Ru of the surface; counted from free F2's F bonded to F; its sort is unchecked against measurements", "r²SCAN": -8.55, "RPBE": -8.62, "PBEsol": -8.36}, {"member": "Cl2", "note": "2p3/2 of Cl, bonded to 3 Ru of the surface; counted from free Cl2's Cl bonded to Cl", "r²SCAN": -4.04, "RPBE": -4.06, "PBEsol": -3.78}, {"member": "Br2", "note": "3d5/2 of Br, bonded to 3 Ru of the surface; counted from free Br2's Br bonded to Br", "r²SCAN": -3.14, "RPBE": -3.14, "PBEsol": -2.91}], "agreement": {"margin": 0.1, "all methods": {"on_each_member's_sign": {"agree": 3, "disagree": 0}, "on_each_pair's_order": {"agree": 3, "disagree": 0}}, "RPBE against r²SCAN": {"on_each_member's_sign": {"agree": 3, "disagree": 0}, "on_each_pair's_order": {"agree": 3, "disagree": 0}, "mean_difference": -0.03, "mean_absolute_difference_as_percent_of_the_mean_size": 0.6, "mean_absolute_difference_in_changes_between_members_as_percent_of_their_mean_size": 1.3}, "PBEsol against r²SCAN": {"on_each_member's_sign": {"agree": 3, "disagree": 0}, "on_each_pair's_order": {"agree": 3, "disagree": 0}, "mean_difference": 0.227, "mean_absolute_difference_as_percent_of_the_mean_size": 4.3, "mean_absolute_difference_in_changes_between_members_as_percent_of_their_mean_size": 1.3}}}, {"quantity": "shift from the substrate's own line, of a surface atom that the species has changed, in eV", "methods_and_checks": ["Plane-wave PAW DFT in VASP 6.6.1, as the difference of total energies with and without a core hole, corrected on a surface for the hole's periodic images. Each functional takes the same structure, which r²SCAN+rVV10 in our DFT code relaxed, mostly from a learned potential's proposal. Each element's binding energies are tied to one measured line, so the functionals' agreement on their size shows little, and it's their changes between members that test them. The runs have a frozen core, and on our test molecules r²SCAN's 2p shifts of Al, Si, P and S were on average 6 to 7% larger than all-electron PySCF's, by up to 0.6 eV, and some metals' were off by as large a share or more. A small shift whose initial- and final-state parts nearly cancel can be off by a larger one. A member with unlike atoms of an element gives the sort that its note names. Unless the quantity names an element, that atom can be of another element from one member to the next, as the one that binds comes first. Outside metals each face has its own zero, its vacuum level, so a change of binding energy between faces includes that of their potentials, and spectra wouldn't show it as it stands. Members can differ in their site and coverage, and their own records have the known errors."], "members": [{"member": "F2", "note": "3d5/2 of surface Ru bonded to 9 Ru, and to F of the species; its sort is unchecked against measurements", "r²SCAN": -0.25, "RPBE": -0.25, "PBEsol": -0.22}, {"member": "Cl2", "note": "3d5/2 of surface Ru bonded to 9 Ru, and to Cl of the species", "r²SCAN": -0.3, "RPBE": -0.29, "PBEsol": -0.27}, {"member": "Br2", "note": "3d5/2 of surface Ru bonded to 9 Ru, and to Br of the species", "r²SCAN": -0.32, "RPBE": -0.3, "PBEsol": -0.28}], "agreement": {"margin": 0.1, "all methods": {"on_each_member's_sign": {"agree": 3, "disagree": 0}, "on_each_pair's_order": {"agree": 0, "disagree": 0, "too_close_to_tell": 3}}, "RPBE against r²SCAN": {"on_each_member's_sign": {"agree": 3, "disagree": 0}, "on_each_pair's_order": {"agree": 0, "disagree": 0, "too_close_to_tell": 3}, "mean_difference": 0.01, "mean_absolute_difference_as_percent_of_the_mean_size": 3.4, "mean_absolute_difference_in_changes_between_members_as_percent_of_their_mean_size": null}, "PBEsol against r²SCAN": {"on_each_member's_sign": {"agree": 3, "disagree": 0}, "on_each_pair's_order": {"agree": 0, "disagree": 0, "too_close_to_tell": 3}, "mean_difference": 0.0333, "mean_absolute_difference_as_percent_of_the_mean_size": 11.5, "mean_absolute_difference_in_changes_between_members_as_percent_of_their_mean_size": null}}}]}